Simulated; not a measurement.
{"formula": "NdFe3(BO3)4", "space_group": "R32", "property": "band gap and magnetic moments under pressure", "method": {"name": "r²SCAN+U (U = 2.5 eV on Fe), from cells of slightly less and more volume with the shape and atoms relaxed, at 0 K", "program": "our DFT code", "known_error": "In our tests of r²SCAN on nine mostly stiff crystals without moments, the gap's dE/d ln V was on average 1.0 eV from the measured one and its dE/dP 7 meV per GPa, though a soft crystal's error per GPa can be many times that, and those tests say nothing of a magnet's slopes; none of those tests used our PAW files with 4f in the core."}, "notes": ["With 4f held in the core, the band edges are those of the other electrons, and the real crystal may have a 4f level between them.", "The remaining notes are on the crystal's structure and ground state.", "Nd is calculated as trivalent, with its 4f electrons held in the core, so their moment and levels are left out. Its PAW file is pslibrary's, regenerated with an added f projector that was set by agreement with VASP.", "In our tests on oxides, the gap in r²SCAN with a U missed measured ones by 0.5 eV on average, and was about as often too wide as too narrow.", "r²SCAN+U can choose the wrong magnetic order, or give one to a crystal that really has none."], "structure": {"cell": {"a": 9.614, "c": 7.643}, "sites": [["Nd", "3a", 0, 0, 0], ["Fe", "9d", 0.5497, 0, 0], ["B", "3b", 0, 0, 0.5], ["B", "9e", 0.4472, 0, 0.5], ["O", "9e", 0.5906, 0, 0.5], ["O", "9e", 0.8564, 0, 0.5], ["O", "18f", 0.0249, 0.214, 0.1854]], "relaxed_in": "r²SCAN+U (U = 2.5 eV on Fe)", "starting_structure": "a measured one from the Crystallography Open Database"}, "values": {"gap_slope_with_pressure_meV_per_GPa": 17.1, "gap_slope_with_log_volume_eV": -2.9, "least_direct_gap_slope_with_log_volume_eV": -2.98, "log_moment_slope_with_log_volume": 0.04, "hydrostatic_bulk_modulus_GPa": 169}, "ground_state": {"method": "r²SCAN+U", "program": "our DFT code", "energy_above_hull_meV_per_atom": 15, "band_gap_eV": 2.65, "magnetic_order_without_4f_moments": "antiferromagnetic"}, "notes_on_the_results": {"notes": ["With 2% less and more volume (steps of 0.02 in ln V), and the shape and atoms relaxed, in the same magnetic order, the pressure changes by +3.53 and −3.25 GPa, which is a bulk modulus of 169 GPa. Each 1% of volume changes a by 0.20% and c by 0.60%.", "The r²SCAN+U gap changes by +55 meV when squeezed and by −61 meV when stretched, so dE/d ln V is −2.90 eV and dE/dP is 17.1 meV per GPa.", "The least direct gap changes by +57 meV when squeezed and by −62 meV when stretched, so its dE/d ln V is −2.98 eV and its dE/dP is 17.6 meV per GPa.", "The integral of the spin density's size, which is 0.71 μB per atom, changes by −0.08% when squeezed and by +0.07% when stretched, so d ln m/d ln V is 0.04."]}, "run_times": {"this_property": ["Our DFT code, r²SCAN+U relaxation in a fixed cell, 5 runs (40 atoms, 108 k-points, spin-polarised): from 34 s (2 steps) to 80 s (4 steps) on 16 vCPUs (AMD EPYC), summing to 4.8 min.", "Our DFT code, r²SCAN+U single point with band energies, 3 runs (40 atoms, 108 k-points, bands at 25 k-points, spin-polarised): 43 to 71 s each on 16 vCPUs (AMD EPYC), summing to 2.6 min.", "Together these used 2.0 vCPU-hours."]}}